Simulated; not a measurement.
{"formula": "TaS2Br", "space_group": "Cmcm", "property": "electric field gradients and quadrupole couplings", "method": {"name": "r²SCAN+rVV10", "program": "dft", "known_error": "In our tests on 74 crystals, 83 quadrupole couplings of various elements lay typically 10% from the measured ones, and within 25% four times in five, though small ones can be far off."}, "notes": ["The gradients are for atoms at rest. Vzz is the tensor's principal value of largest size. A coupling is the size of eQVzz/h, for the isotope's tabulated quadrupole moment Q (Stone, IAEA, INDC(NDS)-0833, 2021).", "Spin–orbit coupling is left out, which can move the gradients at and beside Ta. In our tests it moved some heavy elements' by next to nothing, and Bi's in Bi₂Se₃ by over half."], "caution": "Some of these results are doubtful; see the notes after them.", "structure": {"cell": {"a": 3.415, "b": 12.758, "c": 7.625}, "sites": [["Ta", "4c", 0, 0.2391, 0.25], ["S", "8f", 0, 0.1659, 0.5715], ["Br", "4c", 0, 0.5759, 0.25]], "relaxed_in": "r²SCAN+rVV10", "starting_structure": "a calculated one from the Alexandria database"}, "values": {"sites": {"Ta": {"Vzz_1e21_V_per_m2": -21.5, "asymmetry": 0.91, "isotope": "181Ta", "quadrupole_coupling_size_MHz": 1649, "highest_NQR_line_MHz": 322}, "S": {"Vzz_1e21_V_per_m2": -3.14, "asymmetry": 0.66, "isotope": "33S", "quadrupole_coupling_size_MHz": 5.26, "highest_NQR_line_MHz": 2.82}, "Br": {"Vzz_1e21_V_per_m2": -30.0, "asymmetry": 0.3, "Vzz_axis": "along c", "isotope": "79Br", "quadrupole_coupling_size_MHz": 224, "highest_NQR_line_MHz": 114}}}, "ground_state": {"method": "r²SCAN+rVV10", "program": "dft", "energy_above_hull_meV_per_atom": 20, "magnetic_order": "none"}, "notes_on_the_results": {"notes": ["By Löwdin's projections, Br's p orbital along the axis of Vzz holds 1.89 electrons, and the two across it 1.67 each on average. These counts move charge from anions to cations, so they compare only between sites with like neighbours, and to about 0.03 electron. In our tests such counts followed large changes of a gradient, but not always those of about 10%.", "Where the asymmetry is near 1, Vzz's sign and axis say little.", "The remaining notes are on the crystal's structure and ground state.", "At its size, the gap in r²SCAN+rVV10 is typically 20 to 40% too narrow, by our tests, and can be under half the real one."]}, "run_times": {"this_property": ["r²SCAN+rVV10 single point with electric field gradients (8 atoms, 270 k-points): 16 s on 4 vCPUs (Intel Xeon).", "r²SCAN+rVV10 single point (8 atoms, 270 k-points): 26 s on 4 vCPUs (Intel Xeon).", "Together these used 2.8 vCPU-minutes."]}}